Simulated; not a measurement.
{"formula": "Sc8RhGa2", "space_group": "C2/m", "property": "magnetic ground state among collinear orders", "method": {"name": "r²SCAN", "program": "dft", "known_error": "On metals with no moment on V to Ni or in an f shell in our tests, it told rightly whether a magnet has a net moment or is an antiferromagnet in 4 of 7, gave moments to 7 of 18 that have no magnetic order, and made weak magnets' moments several times too large. Its competing phases and elements may have used any of our builds. Put on one zero, their energies agreed within 0.13 meV per atom in nine of ten, but about one magnetic run in fifty ended in another state."}, "notes": ["The moments are spins alone, and a site's is that within a sphere whose radius is about 0.4 of its atom's shortest bond.", "A label such as Sc1 counts that element's sites, in the structure's order.", "r²SCAN can give a metal moments that are too large, or that the real one lacks, and can choose the wrong order."], "caution": "Some of these results are doubtful; see the notes after them.", "structure": {"cell": {"a": 16.1, "b": 4.732, "c": 6.692, "beta": 114.56}, "sites": [["Sc", "4i", 0.0941, 0, 0.4333], ["Sc", "4i", 0.1619, 0, 0.9478], ["Sc", "4i", 0.3039, 0, 0.7133], ["Sc", "4i", 0.4808, 0, 0.2109], ["Rh", "2a", 0, 0, 0], ["Ga", "4i", 0.3271, 0, 0.3235]], "relaxed_in": "r²SCAN", "starting_structure": "a calculated one from the Alexandria database"}, "values": {"magnetic_order": "antiferromagnetic", "kind_of_order_is_decided_in_this_method": true, "net_moment_μB_per_formula_unit": 0.0, "site_moments_μB": {"Sc1": [0.2, -0.2], "Sc2": [0.25, -0.25], "Sc3": [0.44, -0.44], "Sc4": [0.03, -0.03], "Ga": [0.06, -0.06]}, "list_of_orders": [{"order": "the ground state's order (spins opposed in all of the Sc1–Sc1 pairs at 3.51 Å, none of the Sc3–Sc3 pairs at 3.58 Å, all of the Sc1–Sc2 pairs at 3.84 Å, none of the Sc1–Sc1 pairs at 5.26 Å, all at 5.29 Å and all of the Sc3–Sc3 pairs at 5.90 Å)", "energy_meV_per_magnetic_atom": -10.3}, {"order": "parallel spins", "energy_meV_per_magnetic_atom": 0}, {"order": "spins opposed in none of the Sc1–Sc1 pairs at 3.51 Å, none of the Sc3–Sc3 pairs at 3.58 Å, none of the Sc1–Sc1 pairs at 5.26 Å, all at 5.29 Å and all of the Sc3–Sc3 pairs at 5.90 Å (0.3 μB on only 2/3 of the Sc)", "energy_meV_per_magnetic_atom": 11.5}]}, "ground_state": {"method": "r²SCAN", "program": "dft", "energy_above_hull_meV_per_atom": 68}, "notes_on_the_results": {"notes": ["By their coarse meshes of k-points, the list's energies can be several meV off.", "Spins are parallel out to 5.37 Å, and opposed in all of the Sc2–Sc2 pairs at 5.54 Å and in none of the Sc2–Sc3 pairs at 5.75 Å. That leaves out the Sc atoms with smaller moments. The spins form (100) layers 2.1 to 5.2 Å apart, two up and two down.", "This is the lowest state found from 44 collinear starts. The list's distances and energies, per magnetic atom, are from rougher runs with fewer k-points, on the structure relaxed from parallel spins. With the two compared states relaxed and with the full k-points, this state lies 11.9 meV per magnetic atom below parallel spins. The list leaves out further states, from +13.4 up. The atoms that count as magnetic here are half of the Sc."]}}